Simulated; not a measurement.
{"formula": "NaBeVS3", "space_group": "Cmcm", "property": "refractive index and optical absorption", "method": {"name": "r²SCAN by independent particles, moved to HSE06's gap, without excitons, local fields, phonons or spin–orbit coupling", "program": "dft", "known_error": "We have no test on magnets, and in our tests on 54 other crystals with direct gaps over 1.2 eV, it missed the refractive index measured below the gap by 3% on average."}, "notes": ["HSE06 can open a false gap in a magnetic chalcogenide, pnictide or intermetallic compound of V, Cr, Fe, Co or Ni that is really a metal, or make a real gap far too wide: in one of our tests three times the measured one.", "The onsets share the error of HSE06's gap. In our tests on 44 magnetic insulators of 3d metals, HSE06 missed the measured gap, mostly an edge of absorption, by 0.7 eV on average, and was usually too wide.", "Coordinates of k are in the reciprocal axes of the conventional cell.", "The remaining notes are on the crystal's structure and ground state.", "r²SCAN can choose the wrong magnetic order, or give one to a crystal that really has none."], "caution": "Some of these results are doubtful; see the notes after them.", "structure": {"cell": {"a": 3.482, "b": 12.714, "c": 9.563}, "sites": [["Na", "4c", 0, 0.2542, 0.25], ["Be", "4c", 0, 0.5332, 0.25], ["V", "4a", 0, 0, 0], ["S", "4c", 0, 0.9342, 0.25], ["S", "8f", 0, 0.3766, 0.5676]], "relaxed_in": "r²SCAN", "starting_structure": "a calculated one from the Open Quantum Materials Database"}, "values": {"refractive_index_at_long_wavelengths": 2.5, "electronic_permittivity": 6.33, "refractive_index_at_589_nm": 2.88, "refractive_index_at_589_nm_by_polarisation": {"along a": 3.62, "along b": 2.48, "along c": 2.53}, "birefringence_at_long_wavelengths": 0.581, "birefringence_at_589_nm": 1.147, "abbe_number": null, "onset_of_direct_absorption_at_1_per_μm_eV": 1.81, "onset_above_band_gap_eV": 0.0, "onset_of_direct_absorption_at_10_per_μm_eV": 1.86, "direct_absorption_at_589_nm_per_μm": 18, "efficiency_of_an_ideal_solar_cell_0.5_μm_thick_by_direct_absorption_percent": 26.9}, "ground_state": {"method": "r²SCAN", "program": "dft", "energy_above_hull_meV_per_atom": 58, "magnetic_order": "antiferromagnetic"}, "notes_on_the_results": {"notes": ["Every transition is moved up by 1.37 eV, which makes the least direct gap 1.81 eV, as in HSE06. That is also its band gap.", "The transition across r²SCAN's least direct gap, at a point near k = (0.11, 0, 0.5), is weak: its Kane energy 2|p|²/m is 0.15 eV, as a mean over polarisations (0.45 along a, 0.00 along b and 0.00 along c). The first transition at that point whose mean Kane energy is 1 eV or more lies 2.86 eV higher. But absorption is strong just above that gap, so the transition across the least direct gap doesn't describe the edge.", "Some polarisation reaches 1 per μm at 1.81 eV, and at 2.14 eV all of them do, a spread of 0.33 eV. By axis, it is first reached at 1.81 eV along a, 1.88 eV along b and 2.14 eV along c.", "Up to 9 eV, the mean ε₂, smoothed by 0.1 eV, has peaks of 5.4 at 2.1 eV, 1.5 at 2.9 eV, 3.2 at 3.7 eV and 6.9 at 6.0 eV.", "Light of 589 nm lies above the direct gap, so the index there is the real part of a complex one, which we haven't tested and which can change fast with the wavelength. The mean index doesn't rise from 656 nm to 486, where it is 3.16 and 2.23, so it has no Abbe number.", "The mean indices, the absorption, its onsets and the efficiency are from n and k averaged over the three principal polarisations, whose permittivities are the eigenvalues of the complex tensor. The electronic permittivity is the mean of those eigenvalues in the static limit, and so needn't be the mean index squared. At 589 nm the three polarisations have indices of 2.48, 2.53 and 3.62, and coefficients 4πk/λ of 2.2, 0.78 and 50 per μm. Where the polarisations differ much, a real film or powder can be far from their mean, depending on its grains' size and orientation.", "Sunlight (AM1.5G) offers 19.4 mA/cm² above the band gap of 1.81 eV, of which a film 500 nm thick on a mirror, with no reflection at its front, absorbs 19.4. With only the radiative loss of a perfect absorber with that gap, a film's efficiency would be 26.9%. That is as uncertain as the absorption near the edge.", "The shift exceeds the gap that it corrects, so the strength of the absorption near the edge is uncertain. Where that absorption is strong, the index is uncertain too, even at long wavelengths. In a magnet one shift for all transitions is crude, and those within an ion's own shell, which colour many such crystals, are missing.", "The remaining notes are on the crystal's structure and ground state.", "Without a U, the gap in r²SCAN of a compound with moments on an open d shell can be several times too narrow."]}, "run_times": {"this_property": ["HSE06 single point with band energies (12 atoms, 48 k-points, bands at 3 k-points, spin-polarised): 72 s on 16 vCPUs (Intel Xeon).", "r²SCAN single point with independent-particle optics (12 atoms, 180 k-points, 90-point k-mesh for the optics, 95 bands, k·p interpolation between the k-points, spin-polarised): 34 s on 16 vCPUs (Intel Xeon).", "r²SCAN single point with independent-particle optics (12 atoms, 180 k-points, 1 k-point for the optics, 25 empty bands, spin-polarised): 23 s on 16 vCPUs (Intel Xeon).", "Together these used 34 vCPU-minutes."]}}